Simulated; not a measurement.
{"formula": "LiMnP2S6", "space_group": "C2", "property": "Bader charges", "method": {"name": "r²SCAN+rVV10, with Bader's analysis of the density", "program": "our DFT code", "known_error": "In our tests on over 100 crystals, our DFT code's and VASP's mean charges of an element differed by 0.01 e in the median, and by about 0.3 e at most, in perchlorates, where our DFT code's match a calculation with all the electrons."}, "notes": ["Sites are numbered by element in the order of the structure's list, and are given only where an element's atoms differ by 0.05 e or more.", "A Bader charge is not an oxidation state: in a salt it's usually smaller, and in an alloy it also counts how the atoms share the space.", "Our own script averages the atoms' charges, and gives any maximum of the density on a bond between two like atoms of a non-metal or metalloid to those atoms.", "The remaining notes are on the crystal's structure and ground state.", "r²SCAN+rVV10 can choose the wrong magnetic order, or give one to a crystal that really has none."], "caution": "The crystal's structure or ground state is in some doubt; see the notes after the results.", "structure": {"cell": {"a": 5.895, "b": 10.447, "c": 6.692, "beta": 105.3}, "sites": [["Li", "2a", 0, 0, 0], ["Mn", "2a", 0, 0.6736, 0], ["P", "4c", 0.0572, 0.3366, 0.1686], ["S", "4c", 0.2321, 0.5013, 0.252], ["S", "4c", 0.2391, 0.6737, 0.7642], ["S", "4c", 0.2528, 0.8223, 0.2539]], "relaxed_in": "r²SCAN+rVV10", "starting_structure": "a calculated one, made by putting other elements into a structure from the Materials Project or the Crystallography Open Database and relaxing it with the learned potential PET-OMat"}, "values": {"mean_charges_e": {"Li": 0.9, "Mn": 1.32, "P": 1.29, "S": -0.8}, "charges_of_unlike_sites_e": {"S1": -0.86, "S2": -0.73, "S3": -0.81}, "mean_basin_volumes_Å3": {"Li": 3.6, "Mn": 10.5, "P": 10.7, "S": 27.2}}, "ground_state": {"method": "r²SCAN+rVV10", "program": "our DFT code", "energy_above_hull_meV_per_atom": 9, "magnetic_order": "antiferromagnetic"}, "notes_on_the_results": {"notes": ["The remaining notes are on the crystal's structure and ground state.", "Calculated moments can open a gap as narrow as this crystal's in one that is really a metal, as r²SCAN's do in TaSe₂, though a real gap may also be wider."]}, "run_times": {"this_property": ["Our DFT code, r²SCAN+rVV10 single point with Bader charges (20 atoms, 240 k-points, spin-polarised): 74 s on 16 vCPUs (Intel Xeon)."]}}